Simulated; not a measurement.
{"formula": "Hf4NiRh", "space_group": "I422", "property": "relaxed structure and formation energy", "method": {"name": "r²SCAN", "program": "dft", "known_error": "On alloys and other crystals with few anions or none in our tests, it missed measured formation enthalpies by 0.05 eV per atom and volumes by 1.5% on average. Its competing phases and elements may have used any of our builds. Put on one zero, their energies agreed within 0.13 meV per atom in nine of ten, but about one magnetic run in fifty ended in another state."}, "notes": ["A learned potential took the relaxation's first steps, and DFT finished it. No distortion of lower symmetry was looked for, except any that an order of spins or orbitals brings, so the crystal may be unstable against one.", "The values with spin–orbit coupling rest on a further run, with no atom moved. All the others leave it out.", "The hull is built from a list of measured and predicted phases of these elements, in the same method. Most of those were relaxed by a learned potential and then loosely by DFT, which in a few left the potential's cell as it was.", "In our tests the cohesive energies of 22 transition metals missed by 0.4 eV per atom on average, and a compound carries its elements' errors in proportion.", "The states at the Fermi level are averaged over about 0.1 eV.", "The formation energy is relative to hcp Hf, ferromagnetic fcc Ni and fcc Rh."], "values": {"formation_energy_eV_per_atom": -0.454, "energy_above_hull_meV_per_atom": 35, "cohesive_energy_eV_per_atom": 6.38, "band_gap_eV": 0.0, "states_at_fermi_level_per_eV_per_atom": 1.32, "unenhanced_sommerfeld_coefficient_mJ_per_K2_per_mol_of_atoms": 3.11, "density_g_per_cm3": 13.11, "volume_Å3_per_atom": 18.49, "magnetic_order": "none", "formation_energy_with_spin_orbit_eV_per_atom": -0.46, "band_gap_with_spin_orbit_eV": 0.0, "states_at_fermi_level_with_spin_orbit_per_eV_per_atom": 1.31, "dimensions_of_bonding": 3, "is_polar": false, "nearest_neighbours_Å": {"Ni–Rh": 2.69, "Hf–Rh": 2.75}, "neighbours": {"Hf": "2 Rh at 2.75 Å, 2 Ni at 2.75 Å and 11 Hf at 3.00 to 3.43 Å", "Ni": "2 Rh at 2.69 Å and 8 Hf at 2.75 Å", "Rh": "2 Ni at 2.69 Å and 8 Hf at 2.75 Å"}, "lowest_mixture_of_other_formulas": [{"formula": "Hf2Rh", "space_group": "I4/mmm", "share_of_atoms": 0.5, "formation_energy_eV_per_atom": -0.641, "structure_is_by_analogy": true}, {"formula": "HfNi", "space_group": "Cmcm", "share_of_atoms": 0.333, "formation_energy_eV_per_atom": -0.5, "structure_is_from": "the Materials Project"}, {"formula": "Hf", "share_of_atoms": 0.167}], "energy_above_that_mixture_meV_per_atom": 33}, "structure": {"cell": {"a": 6.425, "c": 5.375}, "sites": [["Hf", "8j", 0.3347, 0.8347, 0.25], ["Ni", "2a", 0, 0, 0], ["Rh", "2b", 0, 0, 0.5]], "relaxed_in": "r²SCAN", "before_relaxation": {"source": "a calculated one from the Alexandria database", "space_group": "I422", "cell": {"a": 6.46, "c": 5.391}, "sites": [["Hf", "8j", 0.3355, 0.8355, 0.25], ["Ni", "2a", 0, 0, 0], ["Rh", "2b", 0, 0, 0.5]]}}, "notes_on_the_results": {"notes": ["The crystal lies 35 meV per atom above another structure of this formula, one from the Materials Project in space group F-43m. That structure has a formation energy of −0.489 eV per atom and 18.6 Å³ per atom, and is listed with 24 atoms in its primitive cell. On its own mesh of k-points, that structure's gap is zero in r²SCAN.", "No lower state came from starting with parallel or opposed spins."]}, "run_times": {"relaxation_and_ground_state": ["The learned potential PET-OMat, first guess at the structure, which DFT may not use (6 atoms): 9 s on 4 vCPUs (AMD EPYC).", "r²SCAN single point, 11 runs (6 atoms): from 8 s (7×7×7 k-mesh, light settings) to 52 s (7×7×7 k-mesh, spin-polarised, light settings) on 4 vCPUs, summing to 4.9 min.", "r²SCAN relaxation (6 atoms, 7×7×7 k-mesh, 5 steps): 28 s on 4 vCPUs (Intel Xeon).", "r²SCAN relaxation (6 atoms, 768 k-points, 5 steps): 17 s on 16 vCPUs (Intel Xeon).", "r²SCAN single point with band energies (6 atoms, 360 k-points, bands at 197 k-points): 24 s on 4 vCPUs (AMD EPYC).", "r²SCAN single point with density of states (6 atoms, 192 k-points, 1,536-point k-mesh for the density of states): 24 s on 4 vCPUs (Intel Xeon).", "r²SCAN+SOC single point with density of states (6 atoms, 192 k-points, 1,536-point k-mesh for the density of states): 21 s on 16 vCPUs (AMD EPYC).", "Together these used 36 vCPU-minutes."]}}